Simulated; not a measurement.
{"formula": "HfNi4Ga", "space_group": "F-43m", "property": "orbital make-up of the electronic states", "method": {"name": "r²SCAN, with Löwdin's projections of the states", "program": "our DFT code", "known_error": "In our tests on 61 crystals, our DFT code and VASP agreed within 0.05 eV on a centre and 1 point on a share nine times in ten, but another choice of orbitals often changes a share by 10 to 60% of itself, and typically moves a centre by 0.1 eV, or by 0.3 for an early metal's d and 0.7 for a metal's p."}, "notes": ["Our DFT code projects the states on free atoms' orbitals, made orthogonal by Löwdin's method, and our own script averages over energy, so counts and shares are approximate.", "A shell's centre is the mean energy of the middle 80% of its filled states, over all its element's atoms, and its marks are the means around their 10% and 90% points. Its count includes its share of the bonds, so a formally empty shell has one too.", "Energies are from the Fermi level, and states are counted down to −12 eV, or −17 for Hf 5d, Ga 4s and Ga 4p. A shell may have gaps between its marks, so its centre is a mean and needn't be a level. Weight in a distant band can pull a mark far out, and the centre too.", "Densities of states are of both spins, and are converged to about 5%, except beside narrow peaks and in dips. Those at the Fermi level are averaged over about 0.1 eV, so beside a steep edge they take in its tail.", "The rest of the states lies in shells that aren't named, such as most elements' outer s, or in no orbital, as between the atoms. Most metals' empty p shells aren't projected on, so their neighbours' counts and shares take in part of that weight.", "These states are calculated without spin–orbit coupling, which would split Hf 5d."], "structure": {"cell": {"a": 6.704}, "sites": [["Hf", "4a", 0, 0, 0], ["Ni", "16e", 0.6245, 0.6245, 0.6245], ["Ga", "4c", 0.25, 0.25, 0.25]], "relaxed_in": "r²SCAN", "starting_structure": "a calculated one from the Alexandria database"}, "values": {"filled_shells": {"Hf 5d": {"electrons_per_atom": 3.2, "centre_eV": -3.25, "lower_mark_eV": -6.3, "upper_mark_eV": -1.0}, "Ni 3d": {"electrons_per_atom": 8.8, "centre_eV": -2.24, "lower_mark_eV": -4.0, "upper_mark_eV": -0.8}, "Ga 4s": {"electrons_per_atom": 1.2, "centre_eV": -7.57, "lower_mark_eV": -9.4, "upper_mark_eV": -2.6}, "Ga 4p": {"electrons_per_atom": 2.6, "centre_eV": -4.13, "lower_mark_eV": -6.6, "upper_mark_eV": -1.1}}, "states_at_the_fermi_level_per_eV_per_atom": 0.62, "mean_states_per_eV_per_atom_in_ranges_from_the_fermi_level": {"−1.5 to 0 eV": 1.48, "−0.3 to 0 eV": 0.73, "0 to 0.3 eV": 0.76, "0 to 1.5 eV": 0.42}, "shares_at_the_fermi_level_percent": {"Ni 3d": 63, "Ga 4p": 12, "Hf 5d": 9, "Ga 4s": 1, "the rest": 15}, "states_at_the_fermi_level_per_eV_per_atom_of_its_element": {"Hf 5d": 0.32, "Ni 3d": 0.59, "Ga 4s": 0.029, "Ga 4p": 0.45}}, "ground_state": {"method": "r²SCAN", "program": "our DFT code", "energy_above_hull_meV_per_atom": 57, "magnetic_order": "none"}, "notes_on_the_results": {"notes": ["Within 1.5 eV of the Fermi level the density of states, per eV and atom and averaged over about 0.1 eV, is highest (2.88) at −1.30 eV. It stays above half of that from −1.53 to −0.88 eV, which reaches beyond those 1.5 eV. Within 1.5 eV of the Fermi level it is lowest (0.075) at +0.90 eV."]}, "run_times": {"this_property": ["Our DFT code, r²SCAN single point with density of states (6 atoms, 9×9×9 k-mesh, 17×17×17 k-mesh for the density of states): 44 s on 4 vCPUs (AMD EPYC)."]}}